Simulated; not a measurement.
{"formula": "SrCaZn2", "space_group": "Fm-3m", "property": "Bader charges", "method": {"name": "r²SCAN, with Bader's analysis of the density", "program": "our DFT code", "known_error": "In our tests on over 100 crystals, our DFT code's and VASP's mean charges of an element differed by 0.01 e in the median, and by about 0.3 e at most, in perchlorates, where our DFT code's match a calculation with all the electrons."}, "notes": ["A Bader charge is not an oxidation state: in a salt it's usually smaller, and in an alloy it also counts how the atoms share the space.", "Our own script averages the atoms' charges, and gives any maximum of the density on a bond between two like atoms of a non-metal or metalloid to those atoms.", "Electrons between the atoms, as in an electride, count as an atom's unless the density has a maximum there."], "caution": "The crystal's structure or ground state is in some doubt; see the notes after the results.", "structure": {"cell": {"a": 7.55}, "sites": [["Sr", "4a", 0, 0, 0], ["Ca", "4b", 0.5, 0.5, 0.5], ["Zn", "8c", 0.25, 0.25, 0.25]], "relaxed_in": "r²SCAN", "starting_structure": "a calculated one from the Alexandria database"}, "values": {"mean_charges_e": {"Sr": 1.23, "Ca": 1.29, "Zn": -1.26}, "mean_basin_volumes_Å3": {"Sr": 20.9, "Ca": 16.5, "Zn": 35.1}}, "ground_state": {"method": "r²SCAN", "program": "our DFT code", "energy_above_hull_meV_per_atom": 57, "magnetic_order": "none"}, "notes_on_the_results": {"notes": ["The remaining notes are on the crystal's structure and ground state.", "Another structure of this formula, one from the Materials Project in space group Pmc2_1, lies 37 meV per atom below the crystal."]}, "run_times": {"this_property": ["Our DFT code, r²SCAN single point with Bader charges (4 atoms, 2,000 k-points): 10 s on 4 vCPUs (Intel Xeon)."]}}